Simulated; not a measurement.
{"title": "F• breaking the Ge–Ge back bond of (*Ge)₃GeF, on Ge(111), with one F on each top Ge atom", "sort": "a radical's attack on a back bond", "process": "chemical etching, by neutral molecules or atoms in a vacuum, with no ions, light or solvent", "equation": "(*Ge)₃GeF + F(g) → (*Ge)₂GeF₂ + *Ge•", "notation": "A star marks an atom that is bound to the rest of the solid, a dot a dangling bond, and (g) one molecule or atom in the gas.", "surface": "Ge(111), with one F on each top Ge atom. It was made from the H-ended face, with F in place of each H.", "molecules": ["F, fluorine atom"], "series": [{"series": "A radical breaks one of a surface atom's bonds (the surface: Ge(111), with one F on each top Ge atom; the site: 1; the bond: to *Ge (a back bond); the atom's end groups: F; the atom's bonds to the solid: 3; the atom that the radical attacks: the reacting one)", "what_changes": "the etchant", "here": "F"}, {"series": "A radical breaks one of a surface atom's bonds (the etchant: F; the atom's end groups: F; the atom's bonds to the solid: 3; the atom that the radical attacks: the reacting one; the kind of bond: one to the solid)", "what_changes": "the surface and its site, and where an atom has unlike bonds the one that breaks", "here": "Ge(111), with one F on each top Ge atom; site 1; (*Ge)₃GeF; bond to *Ge (a back bond)"}, {"series": "A radical breaks one of a surface atom's bonds (the etchant: F; the surface: Ge(111), with one F on each top Ge atom; the site: 1; the atom's end groups at first: F; the atom that the radical attacks: the reacting one; the kind of bond: one to the solid; the earlier steps' gas: F₂)", "what_changes": "the number of earlier steps on that atom", "here": "0, (*Ge)₃GeF, bond to *Ge (a back bond)"}, {"series": "A radical breaks one of a surface atom's bonds (the etchant: X; the surface: Ge(111), with one X on each top Ge atom; the site: 1; the bond: to *Ge (a back bond); the atom's end groups: X; the atom's bonds to the solid: 3; the atom that the radical attacks: the reacting one)", "what_changes": "the halogen X", "here": "F"}], "method": {"slab": "The slab was cut from the bulk crystal, with 3 bilayers and an H-capped back. The lowest bilayer and its H are held. For this record DFT relaxed all but the 27 held atoms of the slab's 72 (Ge₅₄H₉F₉), in a periodic cell of 12.00 by 12.00 Å at 120° (1.25 nm²) that is 27.5 Å high.", "dft": "Plane-wave PAW DFT, with a cutoff of 570 eV (around which the plane waves fade out), a 2×2 mesh of k-points shifted from Γ by 0.5 and 0.5 of a step, Gaussian smearing of 0.01 eV and a dipole correction. Each gas is one molecule in a box, at the same cutoff. Structures were converged on r²SCAN+rVV10's own forces, to 0.03 eV/Å unless a doubt says otherwise, by our optimiser, in which a learned potential only chooses the next point. Each energy is then a single point with a search for lower electronic states, magnetic ones included. The values in HSE06-D3(BJ), rev-vdW-DF2 and RPBE are such single points on r²SCAN+rVV10's structures, and not those methods' own minima or saddles. RPBE has no dispersion term, so can put a state that dispersion binds, as it does a large adsorbed molecule, far too high.", "search": "Paths were searched with the potential PET-MAD (PET-MAD-S 1.6, learned from r²SCAN without spin), with D3(BJ) added. From 3 choices of reacting atoms it relaxed 105 poses with the bonds half made, tried to climb from 15 of them to saddles, and drove the bonds from 10 other starts, and found 4 paths, repeats included. 2 of the lowest paths were then tried in DFT. The record gives one that runs downhill from the gas if there is one, and otherwise the lowest, preferring those without side reactions. Each saddle has a negative curvature in DFT, and was followed down on both sides. A lower path, or another reaction altogether, may exist. Any barrier between the gas and the path's start wasn't searched for in DFT. Beside those counts, a second search from 31 new starts, with another learned potential, offered DFT no further path. Paths that begin after some other reaction were refused. The lowest product was also sought by a second search, from new starts. Products with no other broken bond were also sought from every side of the bond. In a further try DFT led the etchant to the bond along 5 open lines, which PET-MAD had helped to choose. On a line, one of the etchant's atoms was held near points 0.2 Å apart while the rest relaxed roughly, and was then let go. Saddles were sought freely from the humps of any line that ended as asked. Of 5 starts, 4 gave the step's new bonds with no other change, and 1 took the etchant to another atom or bond. DFT then repeated 1 refused start, from this try or the earlier searches, with the same step at any atom that is equivalent by symmetry now counting. That gave no whole path that could be used.", "zero_point_terms": "They are harmonic, from the vibrations of 10 atoms at and around the reacting bonds, with all the others held.", "warnings": "The optimiser's points go through the program's interface for dynamics, which can warn of a trajectory's energy whenever the search jumps to an unrelated structure. A real change of electronic state at a given structure shows against its single point, and is then listed as a doubt."}, "known_errors": ["For five abstractions of H from silanes and germane by H or Br atoms in the gas, whose measured activation energies are 0.03 to 0.22 eV, r²SCAN+rVV10 and HSE06-D3(BJ) gave no barrier, and CCSD(T) on r²SCAN+rVV10's paths was 67% too low, so all missed our mark. The highest step of one atom's removal didn't predict the measured activation energies of eight whole etches of Si and SiO₂, and missed our mark. Three of those, all by halogens or their atoms, had a stage for which no path to a stable product was found, and the other five were off by 0.8 eV on average (about 80%).", "In a random 44 steps with a whole barrier, a harder search from another seed moved that by a mean 0.04 eV (3%), and lowered no highest saddle by over 0.05 eV, but in two it found only a barrier 0.3 or 0.5 eV (5 or 48%) higher. Of eight with a partial or stray path, it lowered one by 1.05 eV (75% of those barriers' mean). Of 11 with no barrier, it gave a saddle in one. ", "Energies are electronic ones, extrapolated to no smearing, with no zero-point, thermal or entropy terms and no spin–orbit coupling. They hold for this slab and coverage, and the slab's size wasn't varied for this case."], "doubts": ["Semilocal DFT spreads an unpaired electron too widely, which usually lowers a radical's barriers, and can remove them.", "Some of these results are doubtful; see the notes after them."], "reacting_bonds": {"mechanism_searched": "The radical binds to the reacting Ge atom, and the bond parts. An attack on the bond's other atom is another step.", "site_and_mechanism": "directly", "bonds_to_form": ["Ge46–F73"], "bonds_to_break": ["Ge46–Ge40"]}, "outcome": "One saddle was found on the path. One of the reacting atom's halogens comes to lie nearer another atom, and bridges the two, so the path doesn't end in the named product.", "values": [{"quantity": "barrier, on a path to another product", "definition": "The energy of the saddle less that of the path's start.", "eV": {"r²SCAN+rVV10": 1.4, "HSE06-D3(BJ)": 1.3, "rev-vdW-DF2": 0.82, "RPBE": 0.77}, "agreement": "The slab's 3 methods with dispersion span 0.58 eV, or 41% of r²SCAN+rVV10's value.", "zero_point_term_to_add_eV": {"r²SCAN+rVV10": -0.05}}, {"quantity": "saddle's energy from the gas, on a path to another product", "definition": "The energy of the saddle less that of the reactants apart. It's negative where the saddle lies below the gas's level.", "eV": {"r²SCAN+rVV10": -1.7, "HSE06-D3(BJ)": -1.3, "rev-vdW-DF2": -2.6, "RPBE": -2.1}, "agreement": "The slab's 3 methods with dispersion agree on the sign, and span 1.30 eV, or 76% of r²SCAN+rVV10's value. RPBE, without dispersion, has the same sign as r²SCAN+rVV10.", "zero_point_term_to_add_eV": {"r²SCAN+rVV10": 0.0}}, {"quantity": "reverse barrier, with further reactions", "definition": "The energy of the saddle less that of the path's end. It isn't that of the equation as written, since other bonds have changed too (in the path's end, Ge37–F64 formed, and Ge37–Ge46 and Ge39–Ge46 parted).", "eV": {"r²SCAN+rVV10": 0.68, "HSE06-D3(BJ)": 0.67, "rev-vdW-DF2": 0.8, "RPBE": 0.64}, "agreement": "The slab's 3 methods with dispersion span 0.13 eV, or 19% of r²SCAN+rVV10's value.", "zero_point_term_to_add_eV": {"r²SCAN+rVV10": 0.0}}, {"quantity": "reaction energy, with further reactions", "definition": "The energy of the path's end less that of the reactants apart. It's negative where the step releases energy. The product is the minimum in which this path ends, and may not be the lowest. It isn't that of the equation as written, since other bonds have changed too (in the path's end, Ge37–F64 formed, and Ge37–Ge46 and Ge39–Ge46 parted).", "eV": {"r²SCAN+rVV10": -2.38, "HSE06-D3(BJ)": -1.97, "rev-vdW-DF2": -3.4, "RPBE": -2.74}, "agreement": "The slab's 3 methods with dispersion agree on the sign, and span 1.43 eV, or 60% of r²SCAN+rVV10's value. RPBE, without dispersion, has the same sign as r²SCAN+rVV10.", "zero_point_term_to_add_eV": {"r²SCAN+rVV10": 0.0}}], "states": {"about": "All of these are r²SCAN+rVV10's, unless a key names another method. An atom's number is its place in the cell, and a bonded neighbour is any atom within about 1.3 times the sum of the covalent radii, which at a saddle can be a mere contact. Energies count from the surface before the step, with any arriving gas far away. An imaginary wavenumber is from DFT's curvature along a direction that the optimiser's model gave, so its size is a lower limit. Bader's charges are left out where their basins were doubtful, and on a slab with covalent bonds between like atoms, where their signs can mislead. Löwdin's are on another scale, and are too positive by the electrons that their orbitals miss, as their mean shows. Atoms' moments are Hirshfeld's. A slab's gap and edges are those of the whole thin slab at its k-points, surface states and underside included, so they aren't the material's own. Those points omit Γ, so they can overstate even the slab's gap, and serve only to compare states. The dipole is the whole cell's, and is positive where its positive end is on top.", "in_order": [{"state": "the surface before the step", "is": "a minimum", "lengths_Å": {"Ge46–Ge40": 2.43}, "bonded_neighbours_Å": {"Ge40": "Ge50 2.42, Ge46 2.43, Ge49 2.43, Ge31 2.45", "Ge46": "F64 1.73, Ge40 2.43, Ge39 2.43, Ge37 2.43"}, "loewdin_charges_e": {"Ge40": -0.07, "Ge46": 0.65, "mean of all atoms": 0.03}, "gap_eV": {"r²SCAN+rVV10": 1.37, "HSE06-D3(BJ)": 1.73}, "band_edges_from_the_vacuum_eV": {"r²SCAN+rVV10": {"highest_filled": -7.38, "lowest_empty": -6.01}, "HSE06-D3(BJ)": {"highest_filled": -7.7, "lowest_empty": -5.97}}, "dipole_e_Å": -1.93}, {"state": "the arriving gas", "is": "an atom of F", "bonded_neighbours_Å": {"F73": "none"}, "loewdin_charges_e": {"F73": 0.0, "mean of all atoms": 0.0}, "moments_muB": {"molecule": 1.0, "F73": 1.0}}, {"state": "the path's start", "is": "a minimum", "energy_eV": -3.1, "lengths_Å": {"Ge46–F73": 1.74, "Ge46–Ge40": 2.47}, "bonded_neighbours_Å": {"Ge40": "Ge49 2.41, Ge31 2.45, Ge50 2.46, Ge46 2.47", "Ge46": "F73 1.74, F64 1.79, Ge37 2.43, Ge40 2.47, Ge39 2.74", "F73": "Ge46 1.74"}, "loewdin_charges_e": {"Ge40": -0.08, "Ge46": 0.99, "F73": -0.44, "mean of all atoms": 0.03}, "gap_eV": {"r²SCAN+rVV10": 0.0, "HSE06-D3(BJ)": 0.0}, "dipole_e_Å": -2.06}, {"state": "the saddle", "is": "a saddle", "energy_eV": -1.7, "lengths_Å": {"Ge46–F73": 1.74, "Ge46–Ge40": 3.33}, "angles_deg": {"Ge40–Ge46–F73": 82}, "imaginary_wavenumber_per_cm": 85, "bonded_neighbours_Å": {"Ge40": "Ge49 2.45, Ge31 2.46, Ge50 2.50", "Ge46": "F73 1.74, F64 1.76, Ge37 2.98", "F73": "Ge46 1.74"}, "loewdin_charges_e": {"Ge40": -0.07, "Ge46": 1.02, "F73": -0.44, "mean of all atoms": 0.03}, "gap_eV": {"r²SCAN+rVV10": 0.0, "HSE06-D3(BJ)": 0.0}, "dipole_e_Å": -1.75, "other_bonds_since_the_reactants": "Ge39–Ge46 parted"}, {"state": "the path's end", "is": "a minimum", "energy_eV": -2.38, "lengths_Å": {"Ge46–F73": 1.75, "Ge46–Ge40": 4.63}, "bonded_neighbours_Å": {"Ge40": "Ge49 2.45, Ge31 2.47, Ge50 2.54, Ge39 3.00", "Ge46": "F73 1.75, F64 2.06, F72 2.07", "F73": "Ge46 1.75"}, "loewdin_charges_e": {"Ge40": -0.07, "Ge46": 1.11, "F73": -0.46, "mean of all atoms": 0.03}, "gap_eV": {"r²SCAN+rVV10": 0.0, "HSE06-D3(BJ)": 0.0}, "dipole_e_Å": -1.14, "other_bonds_since_the_reactants": "Ge37–F64, Ge39–Ge40 and Ge46–F72 formed, and Ge37–Ge46 and Ge39–Ge46 parted"}]}, "structures": {"about": "Positions in Å of the reacting groups and the atoms that hold them, with the vacuum along +z. The minima and saddles are r²SCAN+rVV10's. The slab is periodic in its plane, so two bonded atoms may be printed a cell apart.", "the path's start": "Ge31 5.99 8.07 11.63; Ge37 1.96 8.09 14.08; Ge39 4.01 4.83 14.08; Ge40 6.05 8.06 14.07; Ge46 3.97 7.33 15.21; Ge49 8.03 6.91 14.81; Ge50 6.04 10.40 14.85; F64 4.04 8.82 16.20; F72 2.01 3.46 16.53; F73 3.92 6.26 16.58", "the saddle": "Ge31 6.01 8.07 11.68; Ge37 1.83 8.17 14.03; Ge39 4.08 4.95 14.11; Ge40 5.70 7.86 14.11; Ge46 3.36 7.06 16.33; Ge49 7.86 6.91 14.79; Ge50 6.00 10.24 14.83; F64 4.04 8.66 16.59; F72 2.07 3.61 16.52; F73 4.66 6.14 17.03", "the path's end": "Ge31 6.01 8.06 11.69; Ge37 1.71 8.18 14.10; Ge39 4.19 5.11 14.02; Ge40 5.58 7.77 14.10; Ge46 2.62 6.20 17.31; Ge49 7.78 6.93 14.76; Ge50 5.94 10.19 14.80; F64 2.65 7.22 15.51; F72 2.04 4.41 16.46; F73 4.28 5.79 16.95"}, "notes_on_the_results": {"doubts": ["By the path's end, Ge37–F64 formed, and Ge37–Ge46 and Ge39–Ge46 parted too. The equation doesn't show that, and the energies include it.", "One of the potential's lowest adsorbed complexes reacted as DFT relaxed it, by this step or another, so there may be a way with no barrier.", "In the path's start, the saddle and the path's end the total moment doesn't fit the number of electrons, since levels are partly filled over the k-points. That is no true spin state of one reacting site.", "In the path's end F64 bridges Ge37 and Ge46, which the equation doesn't show.", "In the path's end F72 bridges Ge46 and Ge54, which the equation doesn't show."]}, "run_times": ["r²SCAN+rVV10 relaxation, with the learned potential PET-MAD choosing the steps, 8 runs (72 to 73 atoms): 61 to 1,782 s each on 16 vCPUs (AMD EPYC, AMD EPYC 9755, Intel Xeon, Intel Xeon 6975P-C).", "r²SCAN+rVV10 single point, with a search for lower electronic states, 11 runs (72 to 73 atoms): 124 to 850 s each on 16 vCPUs (AMD EPYC, AMD EPYC 9755, Intel Xeon, Intel Xeon 6975P-C).", "search for the step's paths with the learned potential PET-MAD and D3(BJ) (73 atoms): 1,842 s on 16 vCPUs (AMD EPYC).", "starts for a second search with the learned potential PET-MAD and D3(BJ) (73 atoms): 97 s on 8 vCPUs (AMD EPYC).", "searches for saddles and their ends with a learned potential, and not DFT (73 atoms): 242 s on one shared H100.", "r²SCAN+rVV10 relaxation of a molecule in the DFT code, with the learned potential PET-MAD choosing the steps (1 atoms): 19 s on 8 vCPUs (AMD EPYC).", "r²SCAN+rVV10 single point of a molecule in the DFT code, with a search for lower electronic states (1 atoms): 22 s on 8 vCPUs (AMD EPYC).", "r²SCAN+rVV10 search for saddles and their ends in the DFT code, with the learned potential PET-MAD choosing the steps, 3 runs (73 atoms): 4,479 to 21,863 s each on 16 vCPUs (AMD EPYC, Intel Xeon, Intel Xeon 6975P-C).", "search for the lowest product with the learned potential PET-MAD and D3(BJ) (73 atoms): 187 s on 16 vCPUs (AMD EPYC).", "first guesses at the step's saddles with the learned potential PET-MAD and D3(BJ) (73 atoms): 90 s on 16 vCPUs (AMD EPYC).", "relaxations with a learned potential, and not DFT (73 atoms): 26 s on one shared H100.", "rev-vdW-DF2 single point of a molecule in the DFT code, with a search for lower electronic states (1 atoms): 17 s on 8 vCPUs (AMD EPYC).", "RPBE single point of a molecule in the DFT code, with a search for lower electronic states (1 atoms): 8 s on 8 vCPUs (AMD EPYC).", "HSE06-D3(BJ) single point of a molecule in the DFT code, with a search for lower electronic states (1 atoms): 10 s on 8 vCPUs (AMD EPYC).", "rev-vdW-DF2 single point, with a search for lower electronic states (72 atoms): 89 s on 16 vCPUs (AMD EPYC).", "RPBE single point, with a search for lower electronic states (72 atoms): 75 s on 16 vCPUs (AMD EPYC).", "HSE06-D3(BJ) single point, with a search for lower electronic states (72 atoms): 1,541 s on 16 vCPUs (Intel Xeon).", "rev-vdW-DF2 single points on 3 structures in the DFT code, with a search for lower electronic states (73 atoms): 397 s on 16 vCPUs (AMD EPYC).", "RPBE single points on 3 structures in the DFT code, with a search for lower electronic states (73 atoms): 427 s on 16 vCPUs (Intel Xeon).", "HSE06-D3(BJ) single points on 3 structures in the DFT code, with a search for lower electronic states (73 atoms): 985 s on 32 vCPUs (AMD EPYC).", "r²SCAN+rVV10 force constants by finite differences in the DFT code, 4 runs (72 to 73 atoms): 1,628 to 4,420 s each on 16 vCPUs (AMD EPYC 9755).", "r²SCAN+rVV10 force constants by finite differences in the DFT code (1 atoms): 24 s on 8 vCPUs (AMD EPYC).", "search for open lines to the bond with the learned potential PET-MAD and D3(BJ) (73 atoms): 592 s on 16 vCPUs (AMD EPYC).", "r²SCAN+rVV10 search for a direct attack in the DFT code, with the learned potential PET-MAD choosing the steps, 6 runs (73 atoms): 5,005 to 12,492 s each on 16 vCPUs (AMD EPYC, Intel Xeon, Intel Xeon 6975P-C).", "search for an intact product with the learned potential PET-MAD and D3(BJ) (73 atoms): 199 s on 16 vCPUs (AMD EPYC)."]}